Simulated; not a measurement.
{"formula": "PbGaPuO5", "space_group": "C2/c", "property": "relaxed structure and formation energy", "method": {"name": "r²SCAN", "program": "dft", "known_error": "On compounds of Pa to Cm in our tests, with or without rVV10, it missed over 50 measured formation enthalpies by 0.07 to 0.08 eV per atom and 147 volumes by 2.2% on average."}, "notes": ["A learned potential took the relaxation's first steps, and DFT finished it. No distortion of lower symmetry was looked for, except any that an order of spins or orbitals brings, so the crystal may be unstable against one.", "The values with spin–orbit coupling rest on a further run, with no atom moved and the spins started along c. All the others leave it out. With Pa to Cm we haven't tested the coupling's effect on the formation energy against measurement, and it can differ much between functionals and between programs.", "The hull is built from a list of measured and predicted phases of these elements, in the same method. Most of those were relaxed by a learned potential and then loosely by DFT, which in a few left the potential's cell as it was.", "In our tests the cohesive energies of Th to Cm missed by up to 1 eV per atom.", "Without spin–orbit coupling, which lowers free atoms of Tl, Pb, Bi and Po, the cohesive energy is too high.", "The density takes Pu's mass number as 244.", "A label such as O1 counts that element's sites, in the structure's order.", "Our list of phases has no other structure of this formula, so none was compared.", "A partly filled 5f shell has several states in r²SCAN, and a calculation can end in one that is up to 0.1 eV per atom above the lowest, with another gap and another ranking of the magnetic orders.", "The moments on plutonium are the spins alone, without the orbital moment, which opposes the spin and is usually as large or larger. The real moments on plutonium, and their order, may be quite different, or they may vanish.", "Plutonium has no stable isotope, so this crystal is radioactive.", "r²SCAN can choose the wrong magnetic order, or give one to a crystal that really has none."], "caution": "Some of these results are doubtful; see the notes after them.", "values": {"formation_energy_eV_per_atom": -2.258, "energy_above_hull_meV_per_atom": 82, "cohesive_energy_eV_per_atom": 5.15, "band_gap_eV": 1.06, "gap_is_direct": false, "least_direct_gap_eV": 1.1, "density_g_per_cm3": 8.16, "volume_Å3_per_atom": 15.28, "magnetic_order": "ferromagnetic", "kind_of_order_is_decided_in_this_method": false, "net_moment_μB_per_formula_unit": 3.0, "formation_energy_with_spin_orbit_eV_per_atom": -2.26, "band_gap_with_spin_orbit_eV": 1.07, "dimensions_of_bonding": 3, "is_polar": false, "nearest_neighbours_Å": {"Ga–O": 1.85, "Pu–O": 2.1, "Pb–O": 2.43}, "neighbours": {"Pb": "7 O at 2.43 to 2.91 Å", "Ga": "4 O at 1.85 Å [GaO₄ tetrahedron, angles 101 to 114°]", "Pu": "6 O (2 at 2.10, 2 at 2.11 and 2 at 2.18 Å) [PuO₆ octahedron, angles 85 to 95°]", "O1": "2 Pu at 2.10 Å (137° apart) and 1 Pb at 2.43 Å", "O2": "1 Ga at 1.85 Å, 1 Pu at 2.18 Å and 2 Pb at 2.58 and 2.91 Å", "O3": "1 Ga at 1.85 Å, 1 Pu at 2.11 Å and 1 Pb at 2.65 Å"}, "shortest_distances_of_other_pairs_Å": {"Pb–Ga": 3.39, "Ga–Pu": 3.62, "Pb–Pu": 3.66, "Pu–Pu": 3.91}, "lowest_mixture_of_other_formulas": [{"formula": "PuO2", "space_group": "Fm-3m", "share_of_atoms": 0.375, "formation_energy_eV_per_atom": -3.581, "structure_is_from": "the Materials Project"}, {"formula": "Ga2O3", "space_group": "C2/m", "share_of_atoms": 0.312, "formation_energy_eV_per_atom": -2.087, "structure_is_from": "the Materials Project"}, {"formula": "Pb3O4", "space_group": "P4_2/mbc", "share_of_atoms": 0.219, "formation_energy_eV_per_atom": -1.166, "structure_is_from": "the Materials Project"}, {"formula": "PbO2", "space_group": "P4_2/mnm", "share_of_atoms": 0.094, "formation_energy_eV_per_atom": -0.964, "structure_is_from": "the Materials Project"}], "energy_above_that_mixture_meV_per_atom": 82}, "structure": {"cell": {"a": 7.093, "b": 9.643, "c": 7.82, "beta": 113.9}, "sites": [["Pb", "4e", 0, 0.3325, 0.25], ["Ga", "4e", 0, 0.6846, 0.25], ["Pu", "4a", 0, 0, 0], ["O", "4e", 0, 0.0803, 0.25], ["O", "8f", 0.1059, 0.2059, 0.6154], ["O", "8f", 0.1895, 0.4372, 0.9147]], "relaxed_in": "r²SCAN", "before_relaxation": {"source": "a calculated one from the Alexandria database", "space_group": "C2/c", "cell": {"a": 7.19, "b": 9.714, "c": 7.922, "beta": 114.31}, "sites": [["Pb", "4e", 0, 0.33, 0.25], ["Ga", "4e", 0, 0.6843, 0.25], ["Pu", "4a", 0, 0, 0], ["O", "4e", 0, 0.0736, 0.25], ["O", "8f", 0.1024, 0.2076, 0.6119], ["O", "8f", 0.191, 0.4406, 0.9096]]}}, "notes_on_the_results": {"notes": ["Through its 7 O, Pb shares edges with 2 Pb, 1 Ga and 4 Pu, and corners with 4 Ga. Through its 4 O, Ga shares an edge with 1 Pb, and corners with 4 Pb and 4 Pu. Through its 6 O, Pu shares edges with 4 Pb, and corners with 4 Ga and 2 Pu (Pu–O–Pu 137°).", "The formation energy is relative to fcc Pb, α-Ga, distorted δ-Pu (not its usual form, antiferromagnetic in r²SCAN, unlike the real metal) and O₂ molecules.", "The magnetic order is undecided, since the states that were compared may fill their orbitals differently.", "The band gap is indirect, from a point near k = (0.38, 0, −0.51) to Γ. Both edges of the gap belong to the majority spin. The least direct gap within one spin lies at the zone-boundary point k = (0.5, 0.5, 0). r²SCAN puts the filled 5f levels of plutonium too high and the empty ones too low, so the real gap may be much wider than r²SCAN's, as it was by 1.5 to 2 eV in our tests of three dioxides. Here k is in the reciprocal axes of the conventional cell.", "Spin–orbit coupling changes the gap by at most a third, and on average narrows the direct gaps by under a third of the least one, so the bands are taken not to be inverted by it."]}, "run_times": {"relaxation_and_ground_state": ["The learned potential PET-OMat, first guess at the structure, which DFT may not use (16 atoms): 14 s on 4 vCPUs (AMD EPYC).", "r²SCAN single point, 8 runs: from 20 s (16 atoms, 30 k-points, light settings) to 8.1 min (32 atoms, 15 k-points, spin-polarised, light settings) on 4 vCPUs (Intel Xeon), summing to 25 min.", "r²SCAN single point, 17 runs (spin-polarised): from 46 s (32 atoms, 16 k-points, light settings) to 8.3 min (32 atoms, 80 k-points) on 16 vCPUs (Intel Xeon), summing to 56 min.", "r²SCAN relaxation, with its SCF unconverged, 2 runs (spin-polarised): 52 s (16 atoms, 45 k-points) and 77 s (32 atoms, 24 k-points) on 16 vCPUs (Intel Xeon).", "r²SCAN relaxation, 2 runs (spin-polarised): 5.0 min (32 atoms, 24 k-points, 3 steps) and 6.1 min (16 atoms, 45 k-points, 9 steps) on 16 vCPUs (Intel Xeon).", "r²SCAN single point with band energies, 3 runs (16 atoms, 160 k-points, spin-polarised): from 3.6 min (bands at 107 k-points) to 4.0 min (bands at 62 k-points) on 16 vCPUs (Intel Xeon), summing to 12 min.", "r²SCAN single point with band energies (16 atoms, 30 k-points, bands at 13 k-points, spin-polarised): 3.0 min on 4 vCPUs (Intel Xeon).", "r²SCAN+SOC single point with band energies, 2 runs (16 atoms, 30 k-points): 6.0 min (bands at 13 k-points) and 11 min (with a search for the band edges over many further k-points) on 16 vCPUs (Intel Xeon).", "Together these used 28 vCPU-hours."]}}